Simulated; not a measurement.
{"formula": "BaSr2CoF8", "space_group": "P2/m", "property": "Bader charges", "method": {"name": "r²SCAN+U (U = 2.3 eV on Co), with Bader's analysis of the density", "program": "our DFT code", "known_error": "In our tests on over 100 crystals, our DFT code's and VASP's mean charges of an element differed by 0.01 e in the median, and by about 0.3 e at most, in perchlorates, where our DFT code's match a calculation with all the electrons."}, "notes": ["A Bader charge is not an oxidation state: in a salt it's usually smaller, and in an alloy it also counts how the atoms share the space.", "Our own script averages the atoms' charges, and gives any maximum of the density on a bond between two like atoms of a non-metal or metalloid to those atoms.", "The remaining notes are on the crystal's structure and ground state.", "In our tests on five chlorides and bromides, the gap in r²SCAN with a U was up to 1.5 eV too narrow. We have tested no fluoride, whose gap may be several eV too narrow.", "r²SCAN+U can choose the wrong magnetic order, or give one to a crystal that really has none."], "values": {"mean_charges_e": {"Ba": 1.7, "Sr": 1.72, "Co": 1.56, "F": -0.84}, "mean_basin_volumes_Å3": {"Ba": 23.3, "Sr": 16.6, "Co": 10.3, "F": 15.0}}, "structure": {"cell": {"a": 4.215, "b": 7.946, "c": 5.637, "beta": 95.58}, "sites": [["Ba", "1a", 0, 0, 0], ["Sr", "2l", 0.5, 0.2692, 0.5], ["Co", "1b", 0, 0.5, 0], ["F", "2m", 0.4756, 0, 0.7299], ["F", "2n", 0.4183, 0.5, 0.2193], ["F", "4o", 0.0418, 0.2871, 0.7595]], "relaxed_in": "r²SCAN+U (U = 2.3 eV on Co)", "starting_structure": "a calculated one from the Alexandria database"}, "ground_state": {"method": "r²SCAN+U", "program": "our DFT code", "energy_above_hull_meV_per_atom": 87, "magnetic_order": "antiferromagnetic"}, "run_times": {"this_property": ["Our DFT code, r²SCAN+U single point with Bader charges (24 atoms, 120 k-points, spin-polarised): 34 s on 16 vCPUs (AMD EPYC)."]}}